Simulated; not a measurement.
{"formula": "MgFe2Al9", "space_group": "P6/mmm", "property": "magnetic ground state among collinear orders", "method": {"name": "r²SCAN", "program": "dft", "known_error": "On metals of V to Ni other than oxides and halides in our tests, it told rightly whether a magnet has a net moment or is an antiferromagnet in 82 of 96, made strong magnets' net moments 14% too large on average, and gave moments to 13 of 22 that have no magnetic order. Its competing phases and elements may have used any of our builds. Put on one zero, their energies agreed within 0.13 meV per atom in nine of ten, but about one magnetic run in fifty ended in another state."}, "notes": ["The moments are spins alone, and a site's is that within a sphere whose radius is about 0.4 of its atom's shortest bond.", "r²SCAN puts the magnetic metals Cr, Fe and Co too low in energy beside many of their compounds, so one that has been made can seem unstable, most of all where that element is among its competing phases.", "Plain r²SCAN's moments in the antiferromagnetic metals that we tested were about right where the measured ones are large, but 1 to 2 μB too high where those are about 2 μB or less. Plain r²SCAN also gives moments, small or large, to many metals that have no magnetic order."], "caution": "Some of these results are doubtful; see the notes after them.", "values": {"magnetic_order": "antiferromagnetic", "kind_of_order_is_decided_in_this_method": true, "net_moment_μB_per_formula_unit": 0.0, "site_moments_μB": {"Fe": [1.04, -1.04]}, "list_of_orders": [{"order": "the ground state's order (spins opposed in none of the Fe–Fe pairs at 3.27 Å and 2/3 at 4.75 Å)", "energy_meV_per_magnetic_atom": -7.5}, {"order": "spins opposed in none of the Fe–Fe pairs at 3.27 Å and 1/3 at 4.75 Å", "energy_meV_per_magnetic_atom": -3.4}, {"order": "parallel spins", "energy_meV_per_magnetic_atom": 0}, {"order": "spins opposed in none of the Fe–Fe pairs at 3.27 Å and all at 4.75 Å", "energy_meV_per_magnetic_atom": 10.7}, {"order": "spins opposed in all of the Fe–Fe pairs at 3.27 Å and all at 4.75 Å", "energy_meV_per_magnetic_atom": 40}]}, "structure": {"cell": {"a": 8.236, "c": 3.268}, "sites": [["Mg", "1a", 0, 0, 0], ["Fe", "2c", "1/3", "2/3", 0], ["Al", "3f", 0.5, 0, 0], ["Al", "6m", 0.1987, 0.3974, 0.5]], "relaxed_in": "r²SCAN", "starting_structure": "a guess, made by putting other elements into another crystal's structure, and relaxing or resizing it with learned potentials"}, "ground_state": {"method": "r²SCAN", "program": "dft", "energy_above_hull_meV_per_atom": 60}, "notes_on_the_results": {"notes": ["By their coarse meshes of k-points, the list's energies can be several meV off.", "Spins are parallel out to 3.27 Å, and opposed in 2/3 of the Fe–Fe pairs at 4.76 Å and in 2/3 at 5.77 Å. The spins form alternating (110) layers, 4.1 Å apart.", "This is the lowest state found from 16 collinear starts. The list's distances and energies, per Fe, are from rougher runs with fewer k-points, on the structure relaxed from parallel spins. With the two compared states relaxed and with the full k-points, this state lies 10.4 meV per Fe below parallel spins. The list leaves out further states, from +24 up."]}}